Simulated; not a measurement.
{"formula": "Ca2MnRuO6", "space_group": "P2_1/m", "property": "relaxed structure and formation energy", "method": {"name": "r²SCAN+U (U = 1.7 eV on Mn)", "program": "dft", "known_error": "On oxides and halides with a U in our tests, it missed measured formation enthalpies by 0.03 eV per atom and volumes by 1% on average. Its competing phases and elements may have used any of our builds. Put on one zero, their energies agreed within 0.13 meV per atom in nine of ten, but about one magnetic run in fifty ended in another state."}, "notes": ["A learned potential took the relaxation's first steps, and DFT finished it. No distortion of lower symmetry was looked for, except any that an order of spins or orbitals brings, so the crystal may be unstable against one.", "The hull is built from a list of measured and predicted phases of these elements, in the same method. Most of those were relaxed by a learned potential and then loosely by DFT, which in a few left the potential's cell as it was.", "The energies of the metals with a U, and of O₂, F₂ and Cl₂, each have a shift that is fitted to measured formation enthalpies.", "The states at the Fermi level are averaged over about 0.1 eV.", "A label such as Ca1 counts that element's sites, in the structure's order.", "The formation energy is relative to fcc Ca, Mn's fitted energy, hcp Ru and O₂'s fitted energy.", "The calculation leaves out spin–orbit coupling, which is strong on Ru, and can change or remove the moments, and with them the order and any gap.", "r²SCAN+U can choose the wrong magnetic order, or give one to a crystal that really has none."], "caution": "Some of these results are doubtful; see the notes after them.", "values": {"formation_energy_eV_per_atom": -2.366, "energy_above_hull_meV_per_atom": 7, "band_gap_eV": 0.0, "states_at_fermi_level_per_eV_per_atom": 0.07, "unenhanced_sommerfeld_coefficient_mJ_per_K2_per_mol_of_atoms": 0.16, "density_g_per_cm3": 4.91, "volume_Å3_per_atom": 11.24, "magnetic_order": "ferrimagnetic", "kind_of_order_is_decided_in_this_method": false, "net_moment_μB_per_formula_unit": 1.0, "dimensions_of_bonding": 3, "is_polar": false, "nearest_neighbours_Å": {"Mn–O": 1.94, "Ru–O": 1.94, "Ca–O": 2.3}, "neighbours": {"Ca1 and Ca2": "8 O at 2.30 to 2.70 Å [more O from 3.15 Å]", "Mn": "6 O (2 at 1.94, 2 at 1.97 and 2 at 2.13 Å) [MnO₆ octahedron]", "Ru": "6 O (2 at 1.94, 2 at 1.95 and 2 at 1.97 Å) [RuO₆ octahedron]", "O1": "2 Ru at 1.97 Å (146° apart) and 2 Ca at 2.30 and 2.37 Å", "O2": "2 Mn at 1.94 Å (152° apart) and 2 Ca at 2.32 and 2.38 Å", "O3 and O4": "1 Ru at 1.94 to 1.95 Å, 1 Mn at 1.97 to 2.13 Å and 3 Ca at 2.32 to 2.70 Å"}, "shortest_distances_of_other_pairs_Å": {"Ca–Mn": 3.1, "Ca–Ru": 3.13, "Ca–Ca": 3.68, "Mn–Mn": 3.76, "Ru–Ru": 3.76, "Mn–Ru": 3.79}, "lowest_mixture_of_other_formulas": [{"formula": "Ca4Ru2O9", "space_group": "P2_1/c", "share_of_atoms": 0.3, "formation_energy_eV_per_atom": -2.449, "structure_is_by_analogy": true}, {"formula": "CaRuO3", "space_group": "Pnma", "share_of_atoms": 0.3, "formation_energy_eV_per_atom": -2.164, "structure_is_from": "the Materials Project"}, {"formula": "Ca2Mn3O8", "space_group": "C2/m", "share_of_atoms": 0.26, "formation_energy_eV_per_atom": -2.432, "structure_is_from": "the Materials Project"}, {"formula": "CaMn2O4", "space_group": "Pbcm", "share_of_atoms": 0.14, "formation_energy_eV_per_atom": -2.469}], "energy_above_that_mixture_meV_per_atom": -4}, "structure": {"cell": {"a": 5.406, "b": 7.527, "c": 5.531, "beta": 92.14}, "sites": [["Ca", "2e", 0.02, 0.25, 0.5566], ["Ca", "2e", 0.4987, 0.25, 0.0479], ["Mn", "2a", 0, 0, 0], ["Ru", "2d", 0.5, 0, 0.5], ["O", "2e", 0.6007, 0.25, 0.4684], ["O", "2e", 0.9177, 0.25, 0.971], ["O", "4f", 0.206, 0.0477, 0.2939], ["O", "4f", 0.3098, 0.0492, 0.7823]], "relaxed_in": "r²SCAN+U (U = 1.7 eV on Mn)", "before_relaxation": {"source": "a calculated one from the Open Quantum Materials Database", "space_group": "P2_1/m", "cell": {"a": 5.45, "b": 7.519, "c": 5.599, "beta": 92.93}, "sites": [["Ca", "2e", 0.0224, 0.25, 0.561], ["Ca", "2e", 0.5001, 0.25, 0.053], ["Mn", "2a", 0, 0, 0], ["Ru", "2d", 0.5, 0, 0.5], ["O", "2e", 0.6068, 0.25, 0.4676], ["O", "2e", 0.9127, 0.25, 0.9664], ["O", "4f", 0.1989, 0.0503, 0.3004], ["O", "4f", 0.319, 0.0494, 0.7839]]}}, "notes_on_the_results": {"notes": ["Through its 8 O, Ca1 shares faces with 2 Mn, edges with 4 Ca and 4 Ru, and corners with 6 Ca and 2 Mn. Through its 8 O, Ca2 shares faces with 2 Ru, edges with 4 Ca and 4 Mn, and corners with 6 Ca and 2 Ru. Through its 6 O, Mn shares faces with 2 Ca, edges with 4 Ca, and corners with 2 Ca, 2 Mn (Mn–O–Mn 152°) and 4 Ru. Through its 6 O, Ru shares faces with 2 Ca, edges with 4 Ca, and corners with 2 Ca, 4 Mn and 2 Ru (Ru–O–Ru 146°).", "The crystal lies 7 meV per atom above another structure of this formula, one from the Materials Project in space group P2_1/c. That structure has a formation energy of −2.373 eV per atom and 11.1 Å³ per atom, and is listed with 20 atoms in its primitive cell. On its own mesh of k-points, that structure's gap is zero in r²SCAN+U (a full calculation may find another magnetic order, and a gap that differs by about 1 eV).", "The magnetic order is undecided, since the lowest states are too close to rank with confidence.", "Occupations of the d shells' natural orbitals, out of 1 for each spin, with U = 1.7 eV on Mn: Mn, majority 0.99 × 3, 0.90, 0.50 and minority 0.24, 0.16, 0.10, 0.09, 0.08.", "The electrons with a U may settle in several states, and this is the lowest that a search found in this cell.", "It has no gap, as the valence and conduction bands overlap, by at least 0.41 eV.", "The crystal comes out as a metal with its U, which suits insulators: a U favours moments, and an order of charges or orbitals that would open a gap can be missed."]}, "run_times": {"relaxation_and_ground_state": ["The learned potential PET-OMat, first guess at the structure, which DFT may not use (20 atoms): 7 s on 4 vCPUs (AMD EPYC).", "r²SCAN+U single point, 4 runs (20 atoms, spin-polarised): from 22 s (24 k-points, light settings) to 39 s (36 k-points) on 4 vCPUs (Intel Xeon), summing to 1.9 min.", "r²SCAN+U single point, 36 runs (spin-polarised): from 9 s (20 atoms, 90 k-points, light settings) to 3.8 min (40 atoms, 196 k-points) on 16 vCPUs (Intel Xeon), summing to 22 min.", "r²SCAN+U search for the lowest filling of the orbitals, 2 runs (20 atoms, 12 k-points, spin-polarised, light settings): 31 to 55 s each on 4 vCPUs (Intel Xeon).", "r²SCAN+U relaxation, 5 runs (spin-polarised): from 27 s (20 atoms, 90 k-points, 6 steps) to 1.7 min (40 atoms, 48 k-points, 6 steps) on 16 vCPUs, summing to 5.0 min.", "r²SCAN+U single point with band energies, 2 runs (20 atoms, 392 k-points, spin-polarised): 62 s (bands at 260 k-points) and 63 s (bands at 10 k-points) on 16 vCPUs (Intel Xeon).", "Together these used 7.9 vCPU-hours."]}}